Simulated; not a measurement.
{"formula": "Ir4CuGa3", "space_group": "I4/mmm", "property": "relaxed structure and formation energy", "method": {"name": "r²SCAN", "program": "our DFT code", "known_error": "On alloys and other crystals with few anions or none in our tests, it missed measured formation enthalpies by 0.05 eV per atom and volumes by 1.5% on average. Its competing phases and elements may have used any of our builds. Put on one zero, their energies agreed within 0.13 meV per atom in nine of ten, but about one magnetic run in fifty ended in another state."}, "notes": ["A learned potential took the relaxation's first steps, and DFT finished it. No distortion of lower symmetry was looked for, except any that an order of spins or orbitals brings, so the crystal may be unstable against one.", "The values with spin–orbit coupling rest on a further run, with no atom moved. All the others leave it out. In our tests on six compounds, our DFT code and VASP differed by 0.01 eV per atom on average in the coupling's effect on the formation energy.", "The hull is built from a list of measured and predicted phases of these elements, in the same method. Most of those were relaxed by a learned potential and then loosely by DFT, which in a few left the potential's cell as it was.", "In our tests the cohesive energies of 22 transition metals missed by 0.4 eV per atom on average, and a compound carries its elements' errors in proportion.", "The states at the Fermi level are averaged over about 0.1 eV.", "A label such as Ga1 counts that element's sites, in the structure's order.", "The formation energy is relative to fcc Ir, fcc Cu and α-Ga.", "Our list of phases has no other structure of this formula, so none was compared."], "values": {"formation_energy_eV_per_atom": -0.351, "energy_above_hull_meV_per_atom": 6, "cohesive_energy_eV_per_atom": 5.46, "band_gap_eV": 0.0, "states_at_fermi_level_per_eV_per_atom": 0.29, "unenhanced_sommerfeld_coefficient_mJ_per_K2_per_mol_of_atoms": 0.67, "density_g_per_cm3": 15.96, "volume_Å3_per_atom": 13.54, "magnetic_order": "none", "formation_energy_with_spin_orbit_eV_per_atom": -0.325, "band_gap_with_spin_orbit_eV": 0.0, "states_at_fermi_level_with_spin_orbit_per_eV_per_atom": 0.3, "dimensions_of_bonding": 3, "is_polar": false, "nearest_neighbours_Å": {"Ir–Ga": 2.57, "Ir–Cu": 2.61}, "neighbours": {"Ir": "6 Ga (2 at 2.57, 2 at 2.61 and 2 at 2.63 Å), 2 Cu at 2.61 Å and 6 Ir (1 at 2.98, 4 at 3.00 and 1 at 3.02 Å)", "Cu": "8 Ir at 2.61 Å and 6 Ga (2 at 2.95 and 4 at 3.00 Å)", "Ga1": "8 Ir at 2.61 Å, 4 Cu at 3.00 Å and 2 Ga at 3.05 Å", "Ga2": "8 Ir (4 at 2.57 and 4 at 2.63 Å), 1 Cu at 2.95 Å and 5 Ga (4 at 3.01 and 1 at 3.05 Å)"}, "lowest_mixture_of_other_formulas": [{"formula": "Ir6CuGa5", "space_group": "Cmmm", "share_of_atoms": 0.9, "formation_energy_eV_per_atom": -0.396, "structure_is_by_analogy": true}, {"formula": "Cu", "share_of_atoms": 0.05}, {"formula": "Ir", "share_of_atoms": 0.05}], "energy_above_that_mixture_meV_per_atom": 6}, "structure": {"cell": {"a": 4.249, "c": 12.001}, "sites": [["Ir", "8g", 0, 0.5, 0.1257], ["Cu", "2a", 0, 0, 0], ["Ga", "2b", 0, 0, 0.5], ["Ga", "4e", 0, 0, 0.2456]], "relaxed_in": "r²SCAN", "before_relaxation": {"source": "a calculated one from the Alexandria database", "space_group": "I4/mmm", "cell": {"a": 4.295, "c": 12.135}, "sites": [["Ir", "8g", 0, 0.5, 0.1256], ["Cu", "2a", 0, 0, 0], ["Ga", "2b", 0, 0, 0.5], ["Ga", "4e", 0, 0, 0.2455]]}}, "notes_on_the_results": {"notes": ["The relaxed crystal is itself among the listed phases, one from Alexandria.", "No lower state came from starting with parallel spins.", "Its electrons could fill whole bands, but these overlap the next by at least 1.80 eV."]}, "run_times": {"relaxation_and_ground_state": ["The learned potential PET-MAD, first guess at the structure, which DFT may not use (8 atoms): 11 s on 4 vCPUs (AMD EPYC).", "Our DFT code, r²SCAN single point, 5 runs (8 atoms): from 7 s (288 k-points, light settings) to 14 s (800 k-points) on 4 vCPUs (AMD EPYC), summing to 48 s.", "Our DFT code, r²SCAN relaxation (8 atoms, 400 k-points, 5 steps): 16 s on 4 vCPUs (AMD EPYC).", "Our DFT code, r²SCAN single point with band energies (8 atoms, 400 k-points, bands at 184 k-points): 20 s on 4 vCPUs (AMD EPYC).", "Our DFT code, r²SCAN single point with density of states (8 atoms, 243 k-points, 1,944-point k-mesh for the density of states): 19 s on 4 vCPUs (AMD EPYC).", "Our DFT code, r²SCAN+SOC single point with density of states (8 atoms, 243 k-points, 1,944-point k-mesh for the density of states): 17 s on 16 vCPUs (AMD EPYC).", "Together these used 12 vCPU-minutes."]}}